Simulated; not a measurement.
{"formula": "Sc2HfCuAu2Zn3", "space_group": "Amm2", "property": "Mössbauer parameters", "of": {"nucleus": "197Au"}, "method": {"name": "r²SCAN", "program": "dft", "known_error": "Those of linear gold(I) were 11 to 38% too small, and those of square-planar gold(III) up to 1.9 mm/s off, most of all where the measured one is near zero."}, "notes": ["Spin–orbit coupling is left out, which can move the gradients at and beside Hf and Au. In our tests it moved some heavy elements' by next to nothing, and Bi's in Bi₂Se₃ by over half.", "The line was fitted to shifts from −1.47 to +2.45 mm/s, so one outside that range may be further off."], "structure": {"cell": {"a": 3.54, "b": 12.364, "c": 7.106}, "sites": [["Sc", "4d", 0, 0.1995, 0], ["Hf", "2a", 0, 0, 0.4008], ["Cu", "2a", 0, 0, 0.7959], ["Au", "4e", 0.5, 0.1663, 0.3014], ["Zn", "2b", 0.5, 0, 0.047], ["Zn", "4e", 0.5, 0.1244, 0.677]], "relaxed_in": "r²SCAN", "starting_structure": "a calculated one from the Open Quantum Materials Database"}, "values": {"sites": {"Au": {"isomer_shift_mm_per_s": null, "quadrupole_splitting_mm_per_s": 2.71, "Vzz_1e21_V_per_m2": 24.6, "asymmetry": 0.49, "Vzz_axis": "along a"}}}, "ground_state": {"method": "r²SCAN", "program": "dft", "energy_above_hull_meV_per_atom": 17, "magnetic_order": "none"}, "notes_on_the_results": {"notes": ["The parameters are for atoms at rest. Velocities are for the γ ray of 77.3 keV. The splitting has the sign of eQVzz, for the ground level's tabulated quadrupole moment Q of +547 mb (Stone, IAEA, INDC(NDS)-0833, 2021).", "At Au the isomer shift comes out as +6.65 mm/s.", "By Löwdin's projections in the DFT code, Au's d orbitals hold 9.54 electrons, and dxy + dx²−y² − (dxz + dyz)/2 − dz² is 0.00, with z along the axis of Vzz. These counts move charge from anions to cations, so they compare only between sites with like neighbours, and to about 0.03 electron. A positive imbalance makes Vzz more positive, but uneven p orbitals, which aren't counted, often outweigh it.", "The isomer shift is against a source in Pt, from the density at the nucleus by a straight line that is fitted to the measured shifts of 12 sites. It misses those by nearly a fifth of their range, so the shift isn't given as a value."]}, "run_times": {"this_property": ["r²SCAN single point with electric field gradients (9 atoms, 2,688 k-points): 85 s on 16 vCPUs (Intel Xeon).", "r²SCAN single point with electric field gradients on a coarser k-mesh as a check (9 atoms, 1,248 k-points): 1.9 min on 4 vCPUs (Intel Xeon).", "r²SCAN single point (9 atoms, 576 k-points): 92 s on 4 vCPUs (AMD EPYC).", "Together these used 37 vCPU-minutes."]}}